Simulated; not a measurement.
{"formula": "La2Pd6AlB", "space_group": "R-3m", "property": "optical response and colour of a metal", "method": {"name": "r²SCAN", "program": "dft", "known_error": "In our tests on 21 metals, its reflectance near 633 nm missed the measured one by 4 percentage points in the median, but by 19 to 28 in copper, TiN and AuAl₂, and in an earlier test by 38 in VN."}, "notes": ["The spectrum is that of independent particles, without local fields or spin–orbit coupling. The free electrons' damping isn't calculated, but taken as 0.1 eV. The transitions between bands are smeared by 0.1 eV, and their lifetimes, which would smooth peaks and dips, are left out.", "A reflectance is a flat surface's at normal incidence, and the colour is that of its mirror reflection in daylight. They and ε are means over polarisations. The film is free-standing and has that mean ε, and the sunlight is AM1.5G. The sphere is far smaller than the wavelength, and a value for a range is a mean over photon energy. The dip is the lowest clear local minimum from 390 to 750 nm, and its place is only rough.", "r²SCAN misplaces the f levels of La, so the transitions from or to them are unreliable.", "The lowest plasmon is taken as the first energy at which ε₁ rises through zero with an ε₂ under 2, or under 5 if that zero is sharp. The strongest peak of energy loss can lie far higher. Over 8 eV ε₁ often grazes zero, so the plasmon can be many eV wide, and another zero could have counted. Its energy hasn't been tested against measurement."], "structure": {"cell": {"a": 5.787, "c": 19.126}, "sites": [["La", "6c", 0, 0, 0.2722], ["Pd", "18h", 0.1612, 0.8388, 0.1041], ["Al", "3a", 0, 0, 0], ["B", "3b", 0, 0, 0.5]], "relaxed_in": "r²SCAN", "starting_structure": "a calculated one from the Alexandria database"}, "values": {"unscreened_plasma_energy_of_free_electrons_eV": 2.9, "least_unscreened_plasma_energy_over_polarisations_eV": 2.72, "polarisation_of_plasmon_and_onset": "along c", "lowest_plasmon_eV": 9.34, "interband_onset_eV": null, "reflectance_percent": {"450 nm": 47, "550 nm": 49, "633 nm": 45, "650 nm": 45}, "permittivity_at_633_nm": {"ε1": 2.8, "ε2": 15}, "dip_in_reflectance": {"wavelength_nm": 650, "reflectance_percent": 45}, "interband_ε2": {"0.5 eV": 50, "0.75 eV": 49, "1 eV": 38, "1.25 eV": 24, "1.5 eV": 18, "2 eV": 15, "3 eV": 10, "5 eV": 7.6}, "colour_CIELAB": {"L*": 75, "a*": -4, "b*": 2, "C*": 4}, "sunlight_absorbed_by_an_opaque_piece_percent": 46, "daylight_through_a_10_nm_film_percent": 28, "width_of_hyperbolic_range_eV": 0.0, "absorption_of_a_small_sphere_in_water_um2_per_um3": {"400 to 700 nm": 18, "700 to 1350 nm": 7.1}, "mean_interband_ε2_from_800_to_2500_nm": 36}, "ground_state": {"method": "r²SCAN", "program": "dft", "energy_above_hull_meV_per_atom": 86, "magnetic_order": "none"}, "notes_on_the_results": {"notes": ["The free electrons' plasma energy is 2.90 eV (2.7 across c and 3.2 along c). The plasmon is given for light polarised along c, where the crystal conducts best. That polarisation's ε₁ first rises through zero at 1.65 eV, but with an ε₂ of 9.2 that is too damped to count as a plasmon. The lowest zero that is sharp, or has little loss, is the plasmon at 9.34 eV.", "For light polarised along c, the ε₂ of the transitions between bands is already over 1 at 0.3 eV, the lowest energy that is looked at, so no onset is given. A clear window, in which it stays under 1 just above the plasmon, is looked for only where the plasmon lies under 5 eV.", "At 633 nm, by axis, ε is 1.4 + 18i across c and 5.5 + 9.1i along c. Depending on the polarisation, it reflects 50% across c and 34% along c, a contrast of 16 points.", "The absorption of a small sphere of it in water has no strong, clear peak between 0.5 and 5 eV, but rises to 63 μm² per μm³ by 5 eV. The sphere's plasmon needs ε₁ near −3.5 and a small ε₂.", "From 0.41 eV to 1.03 eV, ε₁ is negative for one polarisation and positive for another, and that is the widest of several such stretches. But to count as hyperbolic it has to be larger in size than ε₂ in both, and no such range is 0.05 eV wide. Within that stretch it comes nearest at 0.72 eV, where ε is 18 + 49i across c and −23 + 59i along c."]}, "run_times": {"this_property": ["r²SCAN single point with independent-particle optics (10 atoms, 432 k-points, 178 bands, k·p interpolation between the k-points): 2.6 min on 4 vCPUs (Intel Xeon)."]}}